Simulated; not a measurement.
{"material": "amorphous SiO₂/largely crystalline HfO₂ with an oxide layer of 50% Ge and 50% Sr, at 3.6×10¹⁴ cations/cm²", "family": "thinner and thicker dipole layers between amorphous silica and largely crystalline hafnia", "design": {"dopant": "Sr", "codopant": "Ge", "share": 50, "cations": 4}, "added_cations_1e14_per_cm2": {"Ge": 1.81, "Sr": 1.81}, "method": "Learned potentials made this structure. NEP89 quenched the two films, and PET-MAD relaxed them, and then, with every mass set to 25 u, melted the middle of the stack at 5000 K, held it at 3200 K for 4.5 ps, cooled it to 1400 K in 9 ps and then to 100 K, and relaxed it. r²SCAN at 500 eV (PAW, Γ point, dipole correction) then relaxed it for up to 12 steps, towards 0.12 eV/Å. Atoms tagged 0 stayed where the potentials put them, and those tagged 2 moved as one body. The undoped stacks' and crystalline oxides' values were calculated beforehand in the DFT code, with the same PAW files. A threshold shift is the vacuum step of a blank, which is the same stack with a layer of HfO₂, less this stack's. The blank's layer has as many cations as this one. What HSE06 adds to the blank is taken from a blank with eight. No cell was tested for whether bonds still join the silica to the hafnia.", "check_against_measurements": "At this dose the method failed its check. With La, Al and Y, mean shifts from the blank were 0.165 V off, where predicting no shift gives 0.166, though the three came out in the measured order. From the stack with no layer, which wasn't the check's zero, they were 0.05 V off. The measured values were interpolated or scaled from other doses, and the other elements and quantities are unchecked at this one. No measured shift was compared for Ge. Measured with Sr alone, in other stacks: the most negative of five caps of unknown dose (Kirsch et al., Applied Physics Letters, 2008), whose shifts were 0.25 to 0.6 V in size (Sivasubramani et al., VLSI Symposium 2007).", "limits": "There is no silicon channel, gate metal or fixed charge, and the layer was put at the interface by hand. The potentials have no explicit long-range electrostatics. PET-MAD's energies favour large dipoles more than r²SCAN's do, so it probably exaggerates differences between layers. The slab's free faces can set its gap. The melt's height is fixed by an assumed volume for each oxide, which the added thickness mostly repeats.", "note": "This is one small glass. Its step scatters from glass to glass by 0.6 to 1.2 V, depending on the layer, so only the mean of many is a prediction. A state's shares are as the DFT code divides it among the atoms, and another division would give other shares.", "zero_of_the_shifts": "The blank only adds HfO₂ to HfO₂, which should shift nothing, yet its vacuum step lies 0.21 ± 0.05 V from that of the stack with no layer, for an unknown cause. So the zero of these shifts is unsure by about that much, and those from the blank were mostly more negative than the measured ones.", "threshold_shift_of_all_cells_V": {"mean": -0.44, "standard_error": 0.072, "cells": 128, "mean_from_the_stack_with_no_layer": -0.226}, "r2SCAN": {"vacuum_step_hafnia_less_silica_eV": -1.589, "slab_gap_eV": 3.33, "highest_filled_state_shares": {"O": 0.94, "Si": 0.04, "Hf": 0.0, "Sr": 0.01, "Ge": 0.0}, "lowest_empty_state_shares": {"O": 0.53, "Si": 0.0, "Hf": 0.18, "Sr": 0.01, "Ge": 0.28}, "threshold_shift_V": 1.076, "largest_force_left_eV_per_angstrom": 0.115, "dopants": {"Ge": {"effective_coordination_number": 3.96, "oxygen_bond_angstrom": 1.752, "share_of_its_oxygens_on_Si": 0.38, "share_of_its_oxygens_on_Hf": 0.62}, "Sr": {"effective_coordination_number": 5.3, "oxygen_bond_angstrom": 2.531, "share_of_its_oxygens_on_Si": 0.5, "share_of_its_oxygens_on_Hf": 0.67}}, "Si_O_Si_bridges": 44, "oxygens_on_one_Si": 8, "O_O_bonds": 0}, "structure_from_the_learned_potentials": {"cell_angstrom": [10.5, 10.5, 28.0], "elements": "O O O Si O O Si O O Si Si Si O O Si Si O Si O Si O Si Si Si O O Si O Si O O O Si Si O O Si O O Si O O Si O O O O O O O O O O Si O Si Si O O Si O O O O O O O O Si O O O O Hf Hf O O O O O O O O Hf Hf O O Hf O O O Hf O O O O Hf Hf O O O O Hf O Hf O O O Hf O Hf Hf O O O O O Hf Hf Hf O O O Hf Hf O O Hf O Hf O O O Hf O Hf O O O O Hf O Hf O Sr Ge O Sr O O O Ge O O", "tags": "0110111100111100010000100000110111010111101111010000110011100111100010102121122122212112121111111122221112222122121112211221221112222211211222111111111111", "positions_angstrom": [[9.99, 1.163, 5.451], [6.604, 0.909, 11.041], [4.619, 3.599, 12.945], [6.334, 0.602, 7.241], [10.374, 8.471, 9.417], [7.232, 4.893, 12.68], [8.252, 3.781, 12.008], [0.934, 9.25, 11.8], [8.33, 4.993, 7.944], [7.31, 4.896, 9.208], [10.382, 1.562, 9.325], [4.021, 8.634, 9.737], [0.946, 0.385, 9.616], [9.926, 0.248, 13.375], [10.016, 8.405, 7.832], [2.273, 7.023, 7.061], [2.165, 5.665, 6.163], [7.661, 7.531, 11.12], [5.89, 4.426, 8.527], [10.462, 2.546, 6.24], [2.137, 4.033, 8.232], [7.879, 7.685, 6.018], [3.61, 3.504, 11.587], [8.198, 4.75, 6.327], [9.816, 9.944, 7.331], [5.176, 10.099, 6.689], [4.969, 8.501, 6.911], [7.59, 0.715, 6.223], [5.004, 0.806, 11.242], [7.261, 6.372, 9.975], [8.616, 7.689, 7.455], [4.151, 2.139, 10.874], [0.663, 3.939, 11.3], [1.022, 9.364, 10.171], [2.608, 6.528, 8.586], [7.822, 3.838, 10.393], [9.007, 10.452, 6.006], [2.046, 3.476, 12.124], [3.625, 4.628, 10.403], [7.631, 0.086, 10.062], [4.649, 0.573, 12.819], [3.49, 7.952, 6.467], [4.763, 7.453, 12.182], [8.87, 7.222, 12.068], [8.964, 0.973, 9.858], [3.794, 8.538, 12.878], [8.546, 9.016, 5.254], [9.833, 4.267, 12.164], [6.987, 0.029, 8.606], [0.841, 7.789, 7.11], [8.214, 6.169, 5.484], [1.482, 3.083, 5.88], [4.211, 7.353, 10.689], [3.745, 9.95, 13.59], [6.249, 7.796, 6.173], [5.566, 3.624, 7.128], [2.412, 5.138, 9.41], [6.344, 7.761, 12.165], [0.28, 2.744, 10.323], [2.477, 4.132, 6.648], [10.492, 2.224, 7.823], [8.123, 2.449, 12.922], [4.547, 10.022, 10.394], [2.446, 8.89, 9.56], [7.797, 9.045, 10.476], [5.664, 2.043, 7.441], [4.088, 3.887, 6.5], [4.992, 8.235, 8.5], [0.737, 9.847, 13.333], [6.736, 4.058, 6.08], [1.118, 5.217, 10.391], [9.41, 3.754, 5.897], [3.534, 0.442, 20.732], [8.853, 0.304, 18.678], [2.122, 5.698, 21.217], [9.9, 1.7, 15.771], [2.688, 9.256, 19.082], [8.742, 2.2, 22.696], [8.744, 9.196, 22.698], [4.788, 5.763, 18.295], [1.006, 0.449, 20.932], [6.258, 3.95, 20.932], [0.685, 9.2, 22.744], [6.454, 5.497, 17.107], [10.038, 0.448, 22.324], [7.631, 2.242, 19.142], [2.282, 5.63, 18.833], [2.123, 9.198, 21.217], [7.544, 5.697, 19.022], [8.743, 5.7, 22.699], [0.153, 4.19, 17.291], [9.003, 3.886, 18.685], [4.817, 2.298, 18.962], [1.89, 0.358, 17.028], [10.009, 5.751, 19.154], [6.135, 5.482, 15.085], [3.812, 7.583, 18.439], [6.356, 2.201, 17.493], [8.786, 7.443, 20.739], [3.492, 9.196, 22.69], [8.786, 0.444, 20.741], [0.684, 2.2, 22.745], [1.124, 8.939, 16.631], [5.276, 8.528, 17.56], [3.704, 3.865, 18.361], [6.258, 0.451, 20.931], [3.533, 3.946, 20.734], [1.005, 3.948, 20.929], [4.786, 7.448, 22.319], [4.41, 9.89, 15.029], [7.374, 9.2, 21.224], [2.121, 2.2, 21.216], [7.794, 9.075, 19.185], [5.932, 2.199, 22.745], [5.146, 3.744, 16.882], [7.703, 3.875, 17.159], [4.801, 0.749, 17.122], [4.785, 0.448, 22.317], [10.038, 3.948, 22.323], [8.435, 1.165, 14.474], [2.232, 2.22, 19.034], [1.008, 7.448, 20.931], [6.259, 7.45, 20.934], [0.867, 2.192, 17.054], [4.786, 3.948, 22.318], [5.933, 5.698, 22.746], [10.06, 9.367, 17.924], [6.044, 9.853, 16.208], [2.604, 3.228, 16.732], [7.373, 2.2, 21.224], [3.491, 2.197, 22.687], [3.493, 5.7, 22.688], [0.686, 5.698, 22.743], [10.038, 7.448, 22.323], [2.222, 0.048, 13.661], [8.79, 7.426, 18.498], [3.535, 7.444, 20.732], [2.606, 7.695, 16.894], [10.056, 2.029, 18.585], [8.783, 3.947, 20.741], [7.373, 5.699, 21.226], [5.932, 9.201, 22.745], [3.41, 0.637, 18.589], [7.583, 9.776, 14.858], [4.162, 2.187, 15.028], [0.773, 5.718, 17.931], [7.411, 0.381, 17.382], [8.621, 7.598, 14.326], [0.585, 8.824, 14.664], [4.491, 6.095, 12.975], [7.733, 7.101, 16.83], [5.702, 4.967, 13.492], [6.588, 1.71, 15.424], [0.069, 7.083, 17.072]]}, "structure_after_r2SCAN": {"cell_angstrom": [10.5, 10.5, 28.0], "elements": "O O O Si O O Si O O Si Si Si O O Si Si O Si O Si O Si Si Si O O Si O Si O O O Si Si O O Si O O Si O O Si O O O O O O O O O O Si O Si Si O O Si O O O O O O O O Si O O O O Hf Hf O O O O O O O O Hf Hf O O Hf O O O Hf O O O O Hf Hf O O O O Hf O Hf O O O Hf O Hf Hf O O O O O Hf Hf Hf O O O Hf Hf O O Hf O Hf O O O Hf O Hf O O O O Hf O Hf O Sr Ge O Sr O O O Ge O O", "tags": "0110111100111100010000100000110111010111101111010000110011100111100010102121122122212112121111111122221112222122121112211221221112222211211222111111111111", "positions_angstrom": [[9.99, 1.163, 5.451], [6.605, 0.892, 11.03], [4.682, 3.597, 12.81], [6.334, 0.602, 7.241], [10.359, 8.468, 9.409], [7.272, 4.907, 12.608], [8.294, 3.797, 11.949], [0.98, 9.196, 11.711], [8.33, 4.993, 7.944], [7.31, 4.896, 9.208], [10.381, 1.568, 9.318], [3.993, 8.649, 9.688], [0.95, 0.396, 9.591], [9.887, 0.231, 13.163], [10.016, 8.405, 7.832], [2.273, 7.023, 7.061], [2.165, 5.665, 6.163], [7.631, 7.524, 11.076], [5.89, 4.426, 8.527], [10.462, 2.546, 6.24], [2.137, 4.033, 8.232], [7.879, 7.685, 6.018], [3.64, 3.501, 11.493], [8.198, 4.75, 6.327], [9.816, 9.944, 7.331], [5.176, 10.099, 6.689], [4.969, 8.501, 6.911], [7.59, 0.715, 6.223], [5.0, 0.818, 11.156], [7.209, 6.369, 9.946], [8.616, 7.689, 7.455], [4.177, 2.155, 10.75], [0.693, 3.934, 11.287], [1.031, 9.365, 10.097], [2.608, 6.528, 8.586], [7.87, 3.84, 10.347], [9.007, 10.452, 6.006], [2.093, 3.449, 12.074], [3.65, 4.65, 10.352], [7.641, 0.081, 10.05], [4.592, 0.59, 12.716], [3.49, 7.952, 6.467], [4.714, 7.448, 12.108], [8.86, 7.186, 11.982], [8.97, 0.973, 9.854], [3.733, 8.532, 12.789], [8.546, 9.016, 5.254], [9.872, 4.267, 12.162], [6.987, 0.029, 8.606], [0.841, 7.789, 7.11], [8.214, 6.169, 5.484], [1.482, 3.083, 5.88], [4.139, 7.361, 10.63], [3.681, 9.96, 13.46], [6.249, 7.796, 6.173], [5.566, 3.624, 7.128], [2.413, 5.142, 9.395], [6.297, 7.741, 12.101], [0.284, 2.746, 10.317], [2.477, 4.132, 6.648], [10.492, 2.224, 7.823], [8.13, 2.446, 12.804], [4.522, 10.036, 10.329], [2.436, 8.917, 9.43], [7.792, 9.043, 10.462], [5.664, 2.043, 7.441], [4.088, 3.887, 6.5], [4.992, 8.235, 8.5], [0.717, 9.862, 13.186], [6.736, 4.058, 6.08], [1.134, 5.219, 10.39], [9.41, 3.754, 5.897], [3.484, 0.461, 20.412], [8.846, 0.333, 18.369], [2.072, 5.718, 20.897], [9.847, 1.64, 15.581], [2.593, 9.262, 18.735], [8.693, 2.219, 22.377], [8.695, 9.215, 22.378], [4.742, 5.768, 18.056], [0.957, 0.468, 20.612], [6.208, 3.969, 20.612], [0.635, 9.219, 22.424], [6.425, 5.532, 16.891], [9.988, 0.467, 22.004], [7.601, 2.26, 18.832], [2.228, 5.634, 18.529], [2.073, 9.218, 20.898], [7.518, 5.709, 18.739], [8.694, 5.719, 22.379], [0.097, 4.213, 16.962], [8.966, 3.906, 18.373], [4.775, 2.335, 18.677], [1.891, 0.408, 16.74], [9.986, 5.759, 18.856], [6.13, 5.61, 14.899], [3.781, 7.582, 18.155], [6.315, 2.22, 17.206], [8.736, 7.462, 20.42], [3.443, 9.215, 22.37], [8.736, 0.463, 20.421], [0.634, 2.219, 22.425], [1.171, 8.96, 16.438], [5.264, 8.509, 17.323], [3.663, 3.894, 18.068], [6.209, 0.47, 20.612], [3.483, 3.965, 20.414], [0.955, 3.968, 20.609], [4.736, 7.468, 21.999], [4.327, 9.878, 14.901], [7.324, 9.219, 20.905], [2.071, 2.219, 20.897], [7.763, 9.113, 18.87], [5.882, 2.218, 22.425], [5.118, 3.776, 16.599], [7.668, 3.901, 16.857], [4.81, 0.736, 16.904], [4.736, 0.467, 21.998], [9.988, 3.967, 22.003], [8.398, 1.112, 14.282], [2.192, 2.243, 18.725], [0.958, 7.467, 20.611], [6.209, 7.469, 20.614], [0.844, 2.218, 16.793], [4.736, 3.967, 21.998], [5.883, 5.717, 22.426], [10.061, 9.365, 17.691], [6.038, 9.837, 15.965], [2.561, 3.271, 16.441], [7.323, 2.219, 20.904], [3.441, 2.216, 22.368], [3.443, 5.719, 22.369], [0.636, 5.717, 22.424], [9.988, 7.467, 22.003], [2.177, 0.104, 13.518], [8.796, 7.476, 18.22], [3.485, 7.463, 20.412], [2.621, 7.663, 16.585], [10.039, 2.066, 18.318], [8.733, 3.966, 20.421], [7.324, 5.718, 20.906], [5.883, 9.22, 22.425], [3.377, 0.658, 18.292], [7.551, 9.718, 14.618], [4.09, 2.184, 14.802], [0.73, 5.724, 17.613], [7.426, 0.415, 17.066], [8.708, 7.544, 14.231], [0.578, 8.851, 14.506], [4.436, 6.072, 12.865], [7.713, 7.143, 16.592], [5.713, 5.002, 13.345], [6.509, 1.658, 15.156], [0.058, 7.114, 16.784]]}, "run_times": ["melt and quench of 2 cells with the learned potential PET-MAD, 64 runs (154 atoms): 1,842 to 5,367 s each on 4 vCPUs (AMD EPYC, Intel Xeon).", "r²SCAN relaxation, 128 runs (154 atoms): 109 to 813 s each on 16 vCPUs (AMD EPYC, Intel Xeon).", "HSE06 single point, 4 runs (154 atoms): 447 to 645 s each on 16 vCPUs (AMD EPYC)."]}